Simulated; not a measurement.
{"formula": "LiTlPuBr6", "space_group": "P-31c", "property": "refractive index and optical absorption", "method": {"name": "r²SCAN+rVV10 by independent particles, moved to HSE06's gap, without excitons, local fields, phonons or spin–orbit coupling", "program": "dft", "known_error": "We have no test on magnets, and in our tests on 54 other crystals with direct gaps over 1.2 eV, it missed the refractive index measured below the gap by 3% on average."}, "notes": ["Spin–orbit coupling, which is left out, splits a partly filled f shell, and may change the gap and this spectrum markedly.", "The onsets share the error of HSE06's gap. We have no test on such magnets, and in our tests on four magnetic dioxides of actinides HSE06 missed the measured gap by 0.3 eV on average.", "The remaining notes are on the crystal's structure and ground state.", "A partly filled 5f shell has several states in r²SCAN, and a calculation can end in one that is up to 0.1 eV per atom above the lowest, with another gap and another ranking of the magnetic orders.", "r²SCAN puts the filled 5f levels of plutonium too high and the empty ones too low, so the real gap may be much wider than r²SCAN's, as it was by 1.5 to 2 eV in our tests of three dioxides.", "r²SCAN+rVV10 can choose the wrong magnetic order, or give one to a crystal that really has none."], "caution": "Some of these results are doubtful; see the notes after them.", "structure": {"cell": {"a": 7.016, "c": 14.225}, "sites": [["Li", "2c", "1/3", "2/3", 0.25], ["Tl", "2b", 0, 0, 0], ["Pu", "2d", "2/3", "1/3", 0.25], ["Br", "12i", -0.0016, 0.3688, 0.6357]], "relaxed_in": "r²SCAN+rVV10", "starting_structure": "a calculated one from the Alexandria database"}, "values": {"refractive_index_at_long_wavelengths": 2.0, "electronic_permittivity": 4.02, "refractive_index_at_589_nm": 2.19, "refractive_index_at_589_nm_by_polarisation": {"across c": 2.16, "along c": 2.26}, "birefringence_at_long_wavelengths": 0.038, "birefringence_at_589_nm": 0.095, "abbe_number": null, "onset_of_direct_absorption_at_1_per_μm_eV": 1.66, "onset_above_band_gap_eV": 0.31, "onset_of_direct_absorption_at_10_per_μm_eV": 2.78, "direct_absorption_at_589_nm_per_μm": 3.9, "efficiency_of_an_ideal_solar_cell_0.5_μm_thick_by_direct_absorption_percent": 21.7}, "ground_state": {"method": "r²SCAN+rVV10", "program": "dft", "energy_above_hull_meV_per_atom": 34, "magnetic_order": "ferromagnetic", "kind_of_order_is_decided_in_this_method": false}, "notes_on_the_results": {"notes": ["Every transition is moved up by 1.10 eV, which makes the least direct gap 1.57 eV, as in HSE06. The band gap in HSE06 is 1.36 eV, and without a phonon or the flip of a spin nothing is absorbed between the two.", "The transition across r²SCAN+rVV10's least direct gap, at Γ, is forbidden or nearly so: its Kane energy 2|p|²/m is under 0.01 eV. No transition at that point up to 3.0 eV higher has a mean Kane energy of 1 eV.", "Some polarisation reaches 1 per μm at 1.64 eV, and at 1.87 eV all of them do, a spread of 0.23 eV. By axis, it is first reached at 1.64 eV across c and 1.87 eV along c.", "Up to 9 eV, the mean ε₂, smoothed by 0.1 eV, has 5 peaks, of which the lowest in energy and the most prominent are 0.95 at 2.2 eV, 1.3 at 2.9 eV, 3.8 at 6.1 eV and 4.7 at 7.3 eV.", "Light of 589 nm lies above the direct gap, so the index there is the real part of a complex one, which we haven't tested and which can change fast with the wavelength. The mean index doesn't rise from 656 nm to 486, where it is 2.16 and 2.05, so it has no Abbe number.", "Sunlight (AM1.5G) offers 34.5 mA/cm² above the band gap of 1.36 eV, of which a film 500 nm thick on a mirror, with no reflection at its front, absorbs 22.5 by direct transitions. With only the radiative loss of a perfect absorber with that gap, a film's efficiency would be 21.7%. That is as uncertain as the absorption near the edge.", "The shift exceeds the gap that it corrects, so the strength of the absorption near the edge is uncertain. Where that absorption is strong, the index is uncertain too, even at long wavelengths. In a magnet one shift for all transitions is crude, and those within an ion's own shell, which colour many such crystals, are missing. With Tl and Pu, spin–orbit coupling could lower the edge by anything from almost nothing to about 1.2 eV, and no value from this spectrum is corrected for that. If p, d or f levels of Tl and Pu form a band edge, spin–orbit coupling mixes them, which can brighten a weak or forbidden transition, though not one that parity forbids, and can shrink the spread between polarisations. r²SCAN+rVV10 misplaces the f levels of Pu, so the transitions from or to them are unreliable.", "The remaining notes are on the crystal's structure and ground state.", "The ground state's moments on plutonium are the spins alone, without the orbital moments that spin–orbit coupling brings. The real moments on plutonium, and their order, may be quite different, or they may vanish.", "The magnetic order is undecided, since the lowest states are too close to rank with confidence. The spins lie 7.0 Å or more apart and hardly couple, so they would be paramagnetic at all but the lowest temperatures.", "The gap depends on the order: in r²SCAN+rVV10 and on the same k-points, another state, with opposed spins and no net moment, has a gap that is 0.06 eV wider."]}, "run_times": {"this_property": ["HSE06 single point with band energies (18 atoms, 18 k-points, bands at 3 k-points, spin-polarised): 11 min on 16 vCPUs (Intel Xeon).", "HSE06 single point with band energies (18 atoms, 18 k-points, bands at 3 k-points, spin-polarised): 15 min on 32 vCPUs (Intel Xeon).", "PBEsol+U single point, 2 runs (18 atoms, 4 k-points, spin-polarised): 28 s to 2.6 min each on 4 vCPUs (Intel Xeon).", "PBEsol+U search for the lowest filling of the orbitals (18 atoms, 4 k-points, spin-polarised, light settings): 11 min on 4 vCPUs (Intel Xeon).", "r²SCAN+rVV10 single point with independent-particle optics, 2 runs (18 atoms, 96 k-points, spin-polarised): 35 s (1 k-point for the optics, 49 empty bands) and 4.1 min (128 empty bands, k·p interpolation between the k-points) on 16 vCPUs (AMD EPYC).", "Together these used 13 vCPU-hours."]}}